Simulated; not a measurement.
{"series": "Binding of L, with a charge of −2, to give Ag(I) with 1 × L, at a net charge of −1", "what_changes": "the ligand L", "about": "These values are gathered from the members' own records, and the series may have further members that aren't given here. A pair of members is compared in the methods that have both. The methods disagree on it if two put it in opposite orders, each by more than any stated margin, and it's otherwise too close to tell if one is within that margin. Signs are counted likewise. A percentage is null where the mean size is within the margin. Agreement between methods doesn't show that they're right.", "quantities": [{"quantity": "log₁₀ K of binding, with 12 outer waters", "methods_and_checks": ["Single points in def2-TZVPD and SMD water, with any CCSD(T) in a local approximation (DLPNO) and near its basis limit, on B3LYP-D4's structures and vibrations of the lowest forms that a learned potential proposed, at 25 °C. Any CCSD(T) has ωB97M-V's outer waters. All methods share their arrangements, which scatter by about 6 kJ/mol a solute, so small differences between members may be chance. Against 553 binding constants that were measured, or follow from measured constants, ωB97M-V's values with 12 outer waters were 2.5 powers of ten off on average (50% of their mean size), with a mean error of +1.8. The other methods' average misses were: PBE0-D3(BJ) 3.3, r²SCAN-D4 2.9, CCSD(T) 2.5 (on 131). Between like-charged cases that differ only in the ion or the ligand, the 2741 changes were off by 67% of their measured mean size, and 92% of the 1754 of a power of ten or more had the right sign. Within one oxidation state, the 2708 changes were off by 67% of their measured mean size, and 92% of the 1736 of a power of ten or more had the right sign. The check of ωB97M-V, whose marks were 2 powers of ten, 50% and 85%, was missed."], "members": [{"member": "malonate, as C₃H₂O₄²⁻", "note": "[Ag(H₂O)₄]⁺ + C₃H₂O₄²⁻ ⇌ [Ag(C₃H₂O₄)(H₂O)]⁻ + 3 H₂O. Its record lists a doubt.", "ωB97M-V": -0.1, "PBE0-D3(BJ)": 2.1, "r²SCAN-D4": 1.3}, {"member": "oxalate, as C₂O₄²⁻", "note": "[Ag(H₂O)₄]⁺ + C₂O₄²⁻ ⇌ [Ag(C₂O₄)(H₂O)₂]⁻ + 2 H₂O. Its record lists a doubt.", "ωB97M-V": -0.8, "PBE0-D3(BJ)": -0.2, "r²SCAN-D4": -1.2}, {"member": "sulfate, as SO₄²⁻", "note": "[Ag(H₂O)₄]⁺ + SO₄²⁻ ⇌ [Ag(SO₄)(H₂O)₃]⁻ + H₂O. Its record lists a doubt.", "ωB97M-V": -0.5, "PBE0-D3(BJ)": 0.7, "r²SCAN-D4": -0.2}, {"member": "thiosulfate, as S₂O₃²⁻", "note": "[Ag(H₂O)₄]⁺ + S₂O₃²⁻ ⇌ [Ag(S₂O₃)(H₂O)]⁻ + 3 H₂O. Its record lists a doubt.", "ωB97M-V": 5.6, "PBE0-D3(BJ)": 8.7, "r²SCAN-D4": 7.6}], "agreement": {"margin": 0.5, "all methods": {"on_each_member's_sign": {"agree": 1, "disagree": 0, "too_close_to_tell": 3}, "on_each_pair's_order": {"agree": 4, "disagree": 0, "too_close_to_tell": 2}}, "PBE0-D3(BJ) against ωB97M-V": {"on_each_member's_sign": {"agree": 1, "disagree": 0, "too_close_to_tell": 3}, "on_each_pair's_order": {"agree": 4, "disagree": 0, "too_close_to_tell": 2}, "mean_difference": 1.77, "mean_absolute_difference_as_percent_of_the_mean_size": 101.4, "mean_absolute_difference_in_changes_between_members_as_percent_of_their_mean_size": 43.4}, "r²SCAN-D4 against ωB97M-V": {"on_each_member's_sign": {"agree": 2, "disagree": 0, "too_close_to_tell": 2}, "on_each_pair's_order": {"agree": 4, "disagree": 0, "too_close_to_tell": 2}, "mean_difference": 0.825, "mean_absolute_difference_as_percent_of_the_mean_size": 58.6, "mean_absolute_difference_in_changes_between_members_as_percent_of_their_mean_size": 42.3}}}, {"quantity": "log₁₀ K of binding, with no outer waters", "methods_and_checks": ["Single points in def2-TZVPD and SMD water, with any CCSD(T) in a local approximation (DLPNO) and near its basis limit, on B3LYP-D4's structures and vibrations of the lowest forms that a learned potential proposed, at 25 °C. Each species' form was chosen by ωB97M-V, allowing for outer waters, and so needn't be its lowest without them, or in another method. Against 553 binding constants that were measured, or follow from measured constants, ωB97M-V's values with no outer waters were 9.3 powers of ten off on average (185% of their mean size), with a mean error of +9.3. The other methods' average misses were: PBE0-D3(BJ) 10.0, r²SCAN-D4 10.1, LC-ωPBE-D3(BJ) 10.4, CCSD(T) 9.1 (on 188). Between like-charged cases that differ only in the ion or the ligand, the 2741 changes were off by 121% of their measured mean size, and 93% of the 1754 of a power of ten or more had the right sign. Within one oxidation state, the 2708 changes were off by 120% of their measured mean size, and 93% of the 1736 of a power of ten or more had the right sign. The check of ωB97M-V, whose marks were 2 powers of ten, 50% and 85%, was missed."], "members": [{"member": "malonate, as C₃H₂O₄²⁻", "note": "[Ag(H₂O)₅]⁺ + C₃H₂O₄²⁻ ⇌ [Ag(C₃H₂O₄)(H₂O)₂]⁻ + 3 H₂O. Its record lists a doubt.", "ωB97M-V": 6.8, "PBE0-D3(BJ)": 7.5, "r²SCAN-D4": 7.8, "LC-ωPBE-D3(BJ)": 7.7, "CCSD(T)": 8.5}, {"member": "oxalate, as C₂O₄²⁻", "note": "[Ag(H₂O)₅]⁺ + C₂O₄²⁻ ⇌ [Ag(C₂O₄)(H₂O)₂]⁻ + 3 H₂O. Its record lists a doubt.", "ωB97M-V": 7.5, "PBE0-D3(BJ)": 7.4, "r²SCAN-D4": 7.5, "LC-ωPBE-D3(BJ)": 8.4, "CCSD(T)": 9.3}, {"member": "sulfate, as SO₄²⁻", "note": "[Ag(H₂O)₅]⁺ + SO₄²⁻ ⇌ [Ag(SO₄)(H₂O)₃]⁻ + 2 H₂O. Its record lists a doubt.", "ωB97M-V": 6.2, "PBE0-D3(BJ)": 7.3, "r²SCAN-D4": 7.4, "LC-ωPBE-D3(BJ)": 6.8, "CCSD(T)": 7.5}, {"member": "thiosulfate, as S₂O₃²⁻", "note": "[Ag(H₂O)₅]⁺ + S₂O₃²⁻ ⇌ [Ag(S₂O₃)(H₂O)]⁻ + 4 H₂O. Its record lists a doubt.", "ωB97M-V": 15.8, "PBE0-D3(BJ)": 19.2, "r²SCAN-D4": 18.5, "LC-ωPBE-D3(BJ)": 18.5, "CCSD(T)": 20.4}], "agreement": {"margin": 0.5, "all methods": {"on_each_member's_sign": {"agree": 4, "disagree": 0}, "on_each_pair's_order": {"agree": 3, "disagree": 0, "too_close_to_tell": 3}}, "PBE0-D3(BJ) against ωB97M-V": {"on_each_member's_sign": {"agree": 4, "disagree": 0}, "on_each_pair's_order": {"agree": 3, "disagree": 0, "too_close_to_tell": 3}, "mean_difference": 1.27, "mean_absolute_difference_as_percent_of_the_mean_size": 14.6, "mean_absolute_difference_in_changes_between_members_as_percent_of_their_mean_size": 36.9}, "r²SCAN-D4 against ωB97M-V": {"on_each_member's_sign": {"agree": 4, "disagree": 0}, "on_each_pair's_order": {"agree": 3, "disagree": 0, "too_close_to_tell": 3}, "mean_difference": 1.22, "mean_absolute_difference_as_percent_of_the_mean_size": 13.5, "mean_absolute_difference_in_changes_between_members_as_percent_of_their_mean_size": 28.1}, "LC-ωPBE-D3(BJ) against ωB97M-V": {"on_each_member's_sign": {"agree": 4, "disagree": 0}, "on_each_pair's_order": {"agree": 6, "disagree": 0}, "mean_difference": 1.27, "mean_absolute_difference_as_percent_of_the_mean_size": 14.0, "mean_absolute_difference_in_changes_between_members_as_percent_of_their_mean_size": 21.4}, "CCSD(T) against ωB97M-V": {"on_each_member's_sign": {"agree": 4, "disagree": 0}, "on_each_pair's_order": {"agree": 6, "disagree": 0}, "mean_difference": 2.35, "mean_absolute_difference_as_percent_of_the_mean_size": 25.9, "mean_absolute_difference_in_changes_between_members_as_percent_of_their_mean_size": 33.9}}}, {"quantity": "the product's shortest bond from the centre to that ligand, in Å", "methods_and_checks": ["B3LYP-D4 in C-PCM water, with no outer waters. Each species' form was chosen by ωB97M-V, allowing for outer waters, and so needn't be its lowest without them, or in another method."], "members": [{"member": "malonate, as C₃H₂O₄²⁻", "note": "In [Ag(C₃H₂O₄)(H₂O)₂]⁻.", "B3LYP-D4": 2.213}, {"member": "oxalate, as C₂O₄²⁻", "note": "In [Ag(C₂O₄)(H₂O)₂]⁻.", "B3LYP-D4": 2.341}, {"member": "sulfate, as SO₄²⁻", "note": "In [Ag(SO₄)(H₂O)₃]⁻.", "B3LYP-D4": 2.337}, {"member": "thiosulfate, as S₂O₃²⁻", "note": "In [Ag(S₂O₃)(H₂O)]⁻.", "B3LYP-D4": 2.357}]}]}